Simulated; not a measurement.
{"reaction": "[Ga(H₂O)₆]³⁺ + C₃H₁₀N₂ ⇌ [Ga(C₃H₁₀N₂)(H₂O)₄]³⁺ + 2 H₂O", "what": "Binding of C₃H₁₀N₂, to give Ga(III) with 1 × 1,3-diaminopropane, at a net charge of +3", "ligand": {"name": "1,3-diaminopropane", "as_a_neutral_molecule": "C₃H₁₀N₂", "SMILES_without_its_movable_protons,_and_with_its_donors_numbered": "[NH2:1]CCC[NH2:2]"}, "about": "An equilibrium in water at 25 °C and infinite dilution, of the sort that decides what wet etches, cleans and polishes dissolve and keep in solution. A complex here has one central atom, and is given in its lowest form found, with whatever number of bound waters that has. Ions and ligands are crossed to fill series, so many of these species would really precipitate, polymerise or react further, or form too slowly to be seen, and none of that is considered.", "series": ["Binding of C₃H₁₀N₂, to give M(III) with 1 × 1,3-diaminopropane, at a net charge of +3", "Binding of L, with a charge of 0, to give Ga(III) with 1 × L, at a net charge of +3", "Binding of C₃H₁₀N₂, to give Ga(III) with n × 1,3-diaminopropane, at a net charge of +3"], "method": {"solvent": "There are two models of the water, both inside a continuum. The fuller one gives each solute 12 explicit outer waters, beyond any that are bound to its centre. The other has no outer waters. The continuum has no hydrogen bonds, and hydrates small or highly charged ions too weakly, so without outer waters a reaction that neutralises charge is often too favourable by many powers of ten.", "structures": "The learned potential OrbMol-v2, with a cheap continuum and corrections from DFT, searched the number of bound waters, the donors, the protons' places, the shape and the conformation. The lowest forms were then relaxed in B3LYP-D4 by PySCF, in C-PCM water with SMD's radii, with def2-SVP on H to F, def2-TZVP on heavier atoms (less the main groups' f functions), and diffuse functions on N, chalcogens and halogens. They were ranked by their free energy in ωB97M-V, the main method, less 8 kJ/mol for each bound water, which is our estimate of its gain from outer waters. The lowest was given outer waters, as were any close second and any likely form with one or two more bound waters, which may last only among outer ones. The lowest of those was then taken, by that method and the potential's vibrations, or by DFT's own where those were in doubt. It's used in every method. The model with no outer waters uses the form from which that cluster was begun, which needn't be its own lowest. Except under its clusters, a species is described below as it is with no outer waters.", "outer_waters": "The learned potential searched about 250 arrangements of the outer waters on that form, and B3LYP-D4 relaxed the whole of the likeliest cluster in which the solute keeps its protons and ligands. Its vibrations are from one-sided differences of DFT's forces, less the potential's estimate of their anharmonic error. A solute X has the chemical potential of X(H₂O)₁₂, less that of (H₂O)₁₂ at a twelfth of the liquid's concentration. One minimum so stands for the liquid's many arrangements. Bound waters may come off as it relaxes, which leaves more than 12 outer ones, and those further ones are subtracted at water's own chemical potential. The solute's conformation isn't searched again among the waters, so it may keep an inner hydrogen bond that they would really open. A free ligand, or an ion with only water's ligands, usually has the mean of two or three independent searches. Any CCSD(T) value with outer waters is ωB97M-V's, plus what CCSD(T) changes in the reaction without them, in which each proton is for this counted as H₃O⁺ less H₂O. There is none if a species has another form among the waters.", "free_energies": "All methods share the terms for nuclear motion: a rigid rotor with B3LYP-D4's unscaled harmonic vibrations, from differences of its forces, with Grimme's free-rotor entropy for modes under about 100 cm⁻¹. Small imaginary wavenumbers, which waters' nearly free turns often give, count as real. The terms include the spin's multiplicity and the symmetry number, which for a complex and its clusters is that of its donors on the nearest ideal polyhedron, halved if it's chiral and its ligand isn't. A linear complex has the whole molecule's, if that is larger. Other forms, conformers and orbital degeneracy aren't counted. Solutes are at 1 mol/L, and water is the pure liquid.", "energies": "Final energies are single points by PySCF, in the def2-TZVPD basis with density fitting, in SMD's continuum of water at 25 °C, with SMD18's radii for Br and I and at least 2 Å for each metal. Elements past Kr have def2's scalar-relativistic core potentials, and there is no other relativity, no spin–orbit coupling and no counterpoise correction. The second continuum is C-PCM, with 1.2 times the van der Waals radii (1.32 Å for H, and at least 2.4 Å for metals) and no surface tensions. The values in a vacuum are on the same structures. There most ions with two or more negative charges don't bind their last electrons, which only the basis holds in. CCSD(T) is a composite estimate of its basis limit in a vacuum, with ωB97M-V's solvation energy added: Hartree–Fock in quadruple zeta, MP2's correlation extrapolated from triple and quadruple zeta (both by PySCF), and Psi4's DLPNO-CCSD(T) less its local MP2 in triple zeta, with its normal cut-offs, but for a tight one on pairs and looser ones on triples. The bases are jun-cc-pV(n+d)Z for H, B to F and Al to Cl, cc-pwCVnZ for the d block, and aug-cc-pwCVnZ less its highest diffuse shell for the heavier p block, with core potentials from Cu on. The d block's outer cores and the heavier p block's d shells are correlated, and other cores are frozen. On 14 small reactions of ours, the local approximation was 0.014 eV (0.6% of their mean size) from canonical CCSD(T) on average, and at most 0.04 eV (3%), and bound every complex a little too weakly.", "water": "With outer waters, a water molecule's chemical potential is the step from (H₂O)₁₂ to (H₂O)₁₃, by the means of about 16 searches of each. Without them, it's that of one molecule in the continuum, at 55.34 mol/L.", "properties": "Charges, spins and Wiberg's bond orders are of ωB97M-V's orbitals in SMD, in intrinsic atomic orbitals that are built on the free atoms' Hartree–Fock orbitals. The frontier levels are that calculation's too, where the lowest empty one is often a diffuse state, and the dipole is about the centre of mass.", "tests": "Of 464 species that were searched again with twice the starts, 13 came out over 14 kJ/mol lower with outer waters, which is 2.5 powers of ten in a constant, and 13 as much higher. The largest fall was 25 kJ/mol. Of 925 searches of outer waters on ions that had several, 1 ended over 25 kJ/mol above their middle one, or the lower of two. Such a stray is left out, but wouldn't be noticed in a complex with a ligand, which nearly always has only one. In 189 reactions with no outer waters, ωB97M-V/def2-QZVPPD was 2.9 kJ/mol from the main method on average (4.2% of their free energies' mean size). In 189 reactions with no outer waters, ωB97M-V by Psi4 was 0.9 kJ/mol from the main method on average (1.3% of their free energies' mean size).", "runs": "The runs below include those on rival forms, whose warnings needn't apply to the forms that are used."}, "results": [{"model": "with 12 outer waters", "equation": "[Ga(H₂O)₆]³⁺ + C₃H₁₀N₂ ⇌ [Ga(C₃H₁₀N₂)(H₂O)₄]³⁺ + 2 H₂O", "known_error": "Against 553 binding constants that were measured, or follow from measured constants, ωB97M-V's values with 12 outer waters were 2.5 powers of ten off on average (50% of their mean size), with a mean error of +1.8. The other methods' average misses were: PBE0-D3(BJ) 3.3, r²SCAN-D4 2.9, CCSD(T) 2.5 (on 131). Between like-charged cases that differ only in the ion or the ligand, the 2741 changes were off by 67% of their measured mean size, and 92% of the 1754 of a power of ten or more had the right sign. Within one oxidation state, the 2708 changes were off by 67% of their measured mean size, and 92% of the 1736 of a power of ten or more had the right sign. The check of ωB97M-V, whose marks were 2 powers of ten, 50% and 85%, was missed. For the 172 with a ligand that we class, like this one, as binding by two donors, the mean error was +2.3, with a standard deviation of 1.8. For the 7 with this ion, the mean error was +3.3, with a standard deviation of 3.2. For the 2 with this ligand, the mean error was +3.4. Too few have this case's charges to give an error for those.", "scatter": "Independent searches of one solute's outer waters scatter by about 6 kJ/mol, which here is a standard deviation of about 1.3 in the value.", "log₁₀ K of binding": {"ωB97M-V": 10.0, "PBE0-D3(BJ)": 10.8, "r²SCAN-D4": 9.4, "CCSD(T)": 11.6}, "agreement": "The 4 methods agree in sign, and span 2.2, or 22% of ωB97M-V's value. They share the structures and the model of the water, whose errors aren't in that spread."}, {"model": "with no outer waters", "equation": "[Ga(H₂O)₆]³⁺ + C₃H₁₀N₂ ⇌ [Ga(C₃H₁₀N₂)(H₂O)₄]³⁺ + 2 H₂O", "known_error": "Against 553 binding constants that were measured, or follow from measured constants, ωB97M-V's values with no outer waters were 9.3 powers of ten off on average (185% of their mean size), with a mean error of +9.3. The other methods' average misses were: PBE0-D3(BJ) 10.0, r²SCAN-D4 10.1, LC-ωPBE-D3(BJ) 10.4, CCSD(T) 9.1 (on 188). Between like-charged cases that differ only in the ion or the ligand, the 2741 changes were off by 121% of their measured mean size, and 93% of the 1754 of a power of ten or more had the right sign. Within one oxidation state, the 2708 changes were off by 120% of their measured mean size, and 93% of the 1736 of a power of ten or more had the right sign. The check of ωB97M-V, whose marks were 2 powers of ten, 50% and 85%, was missed. For the 172 with a ligand that we class, like this one, as binding by two donors, the mean error was +9.8, with a standard deviation of 4.6. For the 7 with this ion, the mean error was +16.2, with a standard deviation of 8.6. For the 2 with this ligand, the mean error was +6.6. Too few have this case's charges to give an error for those.", "log₁₀ K of binding": {"ωB97M-V": 17.8, "PBE0-D3(BJ)": 19.3, "r²SCAN-D4": 17.6, "LC-ωPBE-D3(BJ)": 20.3, "CCSD(T)": 19.4}, "agreement": "The 5 methods agree in sign, and span 2.7, or 15% of ωB97M-V's value. They share the structures and the model of the water, whose errors aren't in that spread.", "in_another_continuum": {"ωB97M-V in C-PCM": 22.2}}], "free_energy's_parts_kJ_per_mol": {"ωB97M-V energy in a vacuum": -225.2, "ωB97M-V SMD solvation": 125.1, "B3LYP-D4 nuclear motion, with spin and symmetry": -1.6, "total with no outer waters": -101.7, "ωB97M-V change to the model with outer waters": 44.4, "total with 12 outer waters": -57.3}, "species": [{"species": "[Ga(H₂O)₆]³⁺", "spin": "singlet", "coordination_number": 6, "shape": "octahedral", "bonds_to_the_centre": [{"donor": "H₂O", "B3LYP-D4_lengths_Å": [1.991, 1.992, 1.993, 1.997, 1.997, 1.997], "ωB97M-V_bond_orders": [0.4, 0.4, 0.4, 0.41, 0.41, 0.41]}], "ωB97M-V_charges_e": {"Ga": 1.45, "H₂O, on average": 0.26}, "most_positive_proton": {"on": "O", "ωB97M-V_charge_e": 0.459, "B3LYP-D4_bond_length_Å": 0.974}, "ωB97M-V_levels_eV": {"highest filled": -13.334, "lowest empty": 0.024}, "ωB97M-V_dipole_D": 5.44, "ωB97M-V_SMD_solvation_energy_kJ_per_mol": -2002.0, "CCSD_T1_diagnostic": 0.0099, "B3LYP-D4_zero_point_energy_kJ_per_mol": 399.4, "symmetry_number": 24, "searched": {"relaxations by the learned potential": 264, "constitutions ranked by DFT": 7, "forms that DFT began to relax": 4}, "its_clusters_with_outer_waters": [{"hydrogen_bonds_given_to_the_outer_waters": 12, "hydrogen_bonds_taken_from_them": 1, "ωB97M-V_charge_on_them_e": 1.03, "B3LYP-D4_bonds_to_the_centre_Å": {"H₂O": [1.981, 1.985, 1.989, 1.994, 2.031, 2.034]}, "ωB97M-V_chemical_potential_less_that_with_no_outer_waters_kJ_per_mol": -91.6}, {"hydrogen_bonds_given_to_the_outer_waters": 12, "hydrogen_bonds_taken_from_them": 2, "ωB97M-V_charge_on_them_e": 1.04, "B3LYP-D4_bonds_to_the_centre_Å": {"H₂O": [1.981, 1.982, 1.991, 1.997, 2.013, 2.026]}, "ωB97M-V_chemical_potential_less_that_with_no_outer_waters_kJ_per_mol": -92.7}, {"hydrogen_bonds_given_to_the_outer_waters": 12, "hydrogen_bonds_taken_from_them": 1, "ωB97M-V_charge_on_them_e": 1.04, "B3LYP-D4_bonds_to_the_centre_Å": {"H₂O": [1.988, 1.988, 1.991, 1.993, 2.008, 2.031]}, "ωB97M-V_chemical_potential_less_that_with_no_outer_waters_kJ_per_mol": -103.5}]}, {"species": "C₃H₁₀N₂", "spin": "singlet", "most_positive_proton": {"on": "N", "ωB97M-V_charge_e": 0.289, "B3LYP-D4_bond_length_Å": 1.022}, "ωB97M-V_most_negative_donor's_charge_e": -0.72, "ωB97M-V_levels_eV": {"highest filled": -8.864, "lowest empty": 1.436}, "ωB97M-V_dipole_D": 2.44, "ωB97M-V_SMD_solvation_energy_kJ_per_mol": -39.0, "CCSD_T1_diagnostic": 0.009, "B3LYP-D4_zero_point_energy_kJ_per_mol": 362.8, "symmetry_number": 2, "searched": {"relaxations by the learned potential": 132, "constitutions ranked by DFT": 1, "forms that DFT began to relax": 5}, "its_clusters_with_outer_waters": [{"hydrogen_bonds_given_to_the_outer_waters": 0, "hydrogen_bonds_taken_from_them": 2, "ωB97M-V_charge_on_them_e": -0.26, "ωB97M-V_chemical_potential_less_that_with_no_outer_waters_kJ_per_mol": 13.5}, {"hydrogen_bonds_given_to_the_outer_waters": 0, "hydrogen_bonds_taken_from_them": 2, "ωB97M-V_charge_on_them_e": -0.23, "ωB97M-V_chemical_potential_less_that_with_no_outer_waters_kJ_per_mol": 12.5}, {"hydrogen_bonds_given_to_the_outer_waters": 1, "hydrogen_bonds_taken_from_them": 2, "ωB97M-V_charge_on_them_e": -0.23, "ωB97M-V_chemical_potential_less_that_with_no_outer_waters_kJ_per_mol": 10.0}]}, {"species": "[Ga(C₃H₁₀N₂)(H₂O)₄]³⁺", "spin": "singlet", "coordination_number": 6, "shape": "octahedral", "opposite_each_other": ["H₂O and H₂O", "H₂O and amine N of C₃H₁₀N₂", "H₂O and amine N of C₃H₁₀N₂"], "bonds_to_the_centre": [{"donor": "amine N of C₃H₁₀N₂", "B3LYP-D4_lengths_Å": [2.026, 2.027], "ωB97M-V_bond_orders": [0.48, 0.48]}, {"donor": "H₂O", "B3LYP-D4_lengths_Å": [2.034, 2.049, 2.057, 2.059], "ωB97M-V_bond_orders": [0.38, 0.38, 0.38, 0.38]}], "ωB97M-V_charges_e": {"Ga": 1.34, "C₃H₁₀N₂": 0.69, "H₂O, on average": 0.24}, "most_positive_proton": {"on": "O", "ωB97M-V_charge_e": 0.453, "B3LYP-D4_bond_length_Å": 0.974}, "ωB97M-V_levels_eV": {"highest filled": -11.251, "lowest empty": 0.195}, "ωB97M-V_dipole_D": 10.65, "ωB97M-V_SMD_solvation_energy_kJ_per_mol": -1854.2, "CCSD_T1_diagnostic": 0.0098, "B3LYP-D4_zero_point_energy_kJ_per_mol": 648.9, "symmetry_number": 2, "searched": {"relaxations by the learned potential": 176, "constitutions ranked by DFT": 11, "forms that DFT began to relax": 9}, "other_forms": [{"form": "[Ga(C₃H₁₁N₂)(OH)(H₂O)₄]³⁺", "spin": "singlet", "shape": "octahedral", "donors": {"amine N of C₃H₁₁N₂": 1, "H₂O": 4, "OH": 1}, "the_ligands'_movable_protons_are_on": {"amine N": 1}, "free_energy_above_it_with_no_outer_waters_kJ_per_mol": {"ωB97M-V": 8.7, "PBE0-D3(BJ)": 7.4, "r²SCAN-D4": 2.3, "LC-ωPBE-D3(BJ)": 12.5}}], "B3LYP-D4_harmonic_wavenumbers_cm⁻¹": "55i 79 86 98 120 140 146 171 181 186 196 219 227 232 246 302 322 345 380 385 397 461 464 471 478 484 503 508 675 716 722 737 744 769 816 899 932 940 1040 1070 1096 1128 1166 1218 1257 1306 1339 1352 1378 1425 1428 1430 1465 1468 1572 1578 1596 1609 1612 1624 3040 3076 3079 3107 3134 3139 3445 3448 3507 3508 3712 3715 3717 3721 3783 3785 3791 3792", "B3LYP-D4_atoms_Å": "Ga 0.000 0.000 0.000; N 0.691 -1.674 -0.907; C 2.167 -1.913 -0.884; C 2.948 -0.737 -1.458; C 2.908 0.534 -0.619; N 1.550 1.160 -0.599; H 0.213 -2.482 -0.494; H 0.376 -1.649 -1.885; H 2.454 -2.096 0.161; H 2.374 -2.826 -1.460; H 4.001 -1.047 -1.539; H 2.605 -0.523 -2.486; H 3.617 1.274 -1.018; H 3.187 0.320 0.421; H 1.584 2.001 -0.011; H 1.326 1.501 -1.541; O 0.889 -0.462 1.770; O -1.116 0.533 -1.634; O -0.797 1.612 1.002; O -1.644 -1.059 0.637; H 0.879 -1.390 2.064; H 0.626 0.077 2.537; H -1.743 1.265 -1.498; H -1.613 -0.168 -2.093; H -0.841 2.470 0.542; H -1.676 1.471 1.396; H -2.512 -0.736 0.337; H -1.718 -1.202 1.597", "forms_compared_with_outer_waters": {"about": "Each is from its own search, and as DFT left it. Their free energies are by ωB97M-V and the learned potential's vibrations, and are unsure by about 10 kJ/mol. ", "forms": [{"form": "[Ga(C₃H₁₀N₂)(H₂O)₄]³⁺", "spin": "singlet", "shape": "octahedral", "donors": {"amine N of C₃H₁₀N₂": 2, "H₂O": 4}, "free_energy_kJ_per_mol": 0}, {"form": "[Ga(C₃H₁₁N₂)(OH)(H₂O)₄]³⁺", "spin": "singlet", "shape": "octahedral", "donors": {"amine N of C₃H₁₁N₂": 1, "H₂O": 4, "OH": 1}, "the_ligands'_movable_protons_are_on": {"amine N": 1}, "free_energy_kJ_per_mol": 9}]}, "its_clusters_with_outer_waters": [{"hydrogen_bonds_given_to_the_outer_waters": 10, "hydrogen_bonds_taken_from_them": 3, "ωB97M-V_charge_on_them_e": 0.7, "B3LYP-D4_bonds_to_the_centre_Å": {"amine N of C₃H₁₀N₂": [2.055, 2.057], "H₂O": [2.01, 2.019, 2.042, 2.053]}, "ωB97M-V_chemical_potential_less_that_with_no_outer_waters_kJ_per_mol": -57.6}], "the_first_cluster's_B3LYP-D4_atoms_Å": "Ga 0.000 0.000 0.000; N 0.785 -1.688 -0.871; C 2.267 -1.805 -0.957; C 2.895 -0.631 -1.698; C 2.815 0.703 -0.966; N 1.419 1.213 -0.862; H 0.421 -2.505 -0.364; H 0.399 -1.769 -1.817; H 2.657 -1.865 0.069; H 2.513 -2.748 -1.466; H 3.959 -0.863 -1.854; H 2.445 -0.538 -2.702; H 3.422 1.456 -1.490; H 3.209 0.603 0.054; H 1.437 2.092 -0.336; H 1.090 1.476 -1.798; O 1.171 -0.231 1.617; O -1.320 0.179 -1.562; O -0.809 1.700 0.792; O -1.412 -1.086 0.951; H 1.022 -1.025 2.212; H 1.219 0.577 2.196; H -2.138 0.700 -1.319; H -1.678 -0.711 -1.856; H -0.877 2.467 0.140; H -1.708 1.623 1.215; H -2.337 -1.107 0.567; H -1.499 -0.899 1.927; O -3.921 -1.249 0.095; H -4.054 -0.373 -0.329; H -4.257 -1.147 1.012; O -3.300 1.744 1.773; H -3.706 0.954 2.209; H -3.510 2.507 2.332; O 2.790 -3.312 4.665; H 2.643 -3.267 5.623; H 3.617 -2.825 4.522; O -0.874 3.669 -0.953; H -0.741 3.247 -1.837; H -1.738 4.105 -1.004; O -3.639 1.334 -0.896; H -4.125 1.965 -1.447; H -3.627 1.696 0.021; O 1.091 2.149 2.829; H 0.751 2.217 3.735; H 0.316 2.288 2.248; O -2.331 -2.217 -2.065; H -3.022 -2.175 -1.375; H -2.810 -2.350 -2.898; O -0.427 -3.728 1.121; H -0.989 -4.517 1.140; H -1.037 -2.966 1.061; O -4.210 -0.631 2.802; H -3.376 -0.888 3.250; H -4.912 -0.711 3.466; O -1.533 -0.828 3.609; H -0.728 -1.395 3.692; H -1.268 0.050 3.923; O -0.356 2.214 -3.226; H -0.709 2.416 -4.106; H -0.801 1.392 -2.936; O 0.709 -2.310 3.191; H 1.453 -2.679 3.727; H 0.403 -3.016 2.578"}], "run_times": ["a search by a learned potential (OrbMol-v2, with a cheap continuum), with single points by B3LYP-D4 in C-PCM water in PySCF, 3 runs (3 to 22 atoms): 18 to 231 s each on 8 vCPUs (AMD EPYC).", "relaxation of the likeliest forms by B3LYP-D4 in C-PCM water, in PySCF, 2 runs (19 to 31 atoms): 287 to 802 s each on 8 vCPUs (AMD EPYC).", "a search by a learned potential (OrbMol-v2, with a cheap continuum), with single points and forces by B3LYP-D4 in C-PCM water in PySCF, 2 runs (22 to 31 atoms): 124 to 685 s each on 8 vCPUs (AMD EPYC, Intel Xeon).", "relaxation of the likeliest forms by B3LYP-D4 in C-PCM water, in PySCF, 2 runs (3 to 15 atoms): 17 to 188 s each on 4 vCPUs (AMD EPYC).", "vibrations by B3LYP-D4 in C-PCM water, in PySCF, 2 runs (3 to 15 atoms): 5 to 231 s each on 4 vCPUs (AMD EPYC).", "def2-TZVPD single points in PySCF, in four functionals in SMD water, and in ωB97M-V also in C-PCM and a vacuum, 12 runs (3 to 31 atoms): 11 to 1,078 s each on 4 vCPUs (AMD EPYC, Intel Xeon).", "vibrations by B3LYP-D4 in C-PCM water, in PySCF, 3 runs (19 to 31 atoms): 291 to 1,453 s each on 16 vCPUs (AMD EPYC, Intel Xeon).", "a search of outer waters by a learned potential (OrbMol-v2, with a cheap continuum), 8 runs (51 to 67 atoms): 715 to 1,835 s each on 32 vCPUs (AMD EPYC, Intel Xeon).", "relaxation with outer waters by B3LYP-D4 in C-PCM water, in PySCF, 7 runs (51 to 64 atoms): 582 to 1,046 s each on 16 vCPUs (AMD EPYC, Intel Xeon).", "vibrations with outer waters by B3LYP-D4 in C-PCM water, in PySCF, 12 runs (51 to 64 atoms): 1,542 to 2,810 s each on 32 vCPUs (AMD EPYC, Intel Xeon).", "def2-TZVPD single points in PySCF, in three functionals in SMD water, 6 runs (51 to 55 atoms): 637 to 1,044 s each on 16 vCPUs (AMD EPYC, Intel Xeon).", "def2-TZVPD single points in PySCF, in three functionals in SMD water, 2 runs (64 to 67 atoms): 1,018 to 1,667 s each on 32 vCPUs (AMD EPYC).", "relaxation with outer waters by B3LYP-D4 in C-PCM water, in PySCF (67 atoms): 982 s on 32 vCPUs (AMD EPYC)."]}